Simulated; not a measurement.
{"formula": "Pb2Br3Cl", "space_group": "P3m1", "property": "Bader charges", "method": {"name": "r²SCAN+rVV10, with Bader's analysis of the density", "program": "our DFT code", "known_error": "In our tests on over 100 crystals, our DFT code's and VASP's mean charges of an element differed by 0.01 e in the median, and by about 0.3 e at most, in perchlorates, where our DFT code's match a calculation with all the electrons."}, "notes": ["Sites are numbered by element in the order of the structure's list, and are given only where an element's atoms differ by 0.05 e or more.", "A Bader charge is not an oxidation state: in a salt it's usually smaller, and in an alloy it also counts how the atoms share the space.", "Our own script averages the atoms' charges, and gives any maximum of the density on a bond between two like atoms of a non-metal or metalloid to those atoms.", "The values leave out spin–orbit coupling.", "The remaining notes are on the crystal's structure and ground state.", "Without spin–orbit coupling, the gap in r²SCAN+rVV10 of a halide of Tl or Pb is typically about 10% too narrow.", "With spin–orbit coupling a gap in r²SCAN+rVV10 is usually too narrow, so it needn't be nearer the real one than the gap without."], "caution": "The crystal's structure or ground state is in some doubt; see the notes after the results.", "values": {"mean_charges_e": {"Pb": 1.23, "Br": -0.59, "Cl": -0.67}, "charges_of_unlike_sites_e": {"Pb1": 1.27, "Pb2": 1.27, "Pb3": 1.19, "Pb4": 1.19}, "mean_basin_volumes_Å3": {"Pb": 25.3, "Br": 39.3, "Cl": 33.2}}, "structure": {"cell": {"a": 4.392, "c": 24.395}, "sites": [["Pb", "1a", 0, 0, 0], ["Pb", "1a", 0, 0, 0.226], ["Pb", "1b", "1/3", "2/3", 0.4839], ["Pb", "1b", "1/3", "2/3", 0.7421], ["Br", "1a", 0, 0, 0.4152], ["Br", "1a", 0, 0, 0.6733], ["Br", "1b", "1/3", "2/3", 0.9311], ["Br", "1c", "2/3", "1/3", 0.2948], ["Br", "1c", "2/3", "1/3", 0.5527], ["Br", "1c", "2/3", "1/3", 0.8107], ["Cl", "1b", "1/3", "2/3", 0.1671], ["Cl", "1c", "2/3", "1/3", 0.0588]], "relaxed_in": "r²SCAN+rVV10", "starting_structure": "a calculated one from the Open Quantum Materials Database"}, "ground_state": {"method": "r²SCAN+rVV10", "program": "our DFT code", "energy_above_hull_meV_per_atom": 64, "magnetic_order": "none"}, "notes_on_the_results": {"notes": ["The remaining notes are on the crystal's structure and ground state.", "The crystal's relaxation moved far from the starting structure.", "Another structure of this formula, one from OQMD in space group C2/m, lies 27 meV per atom below the crystal."]}, "run_times": {"this_property": ["Our DFT code, r²SCAN+rVV10 single point with Bader charges (12 atoms, 144 k-points): 55 s on 4 vCPUs (Intel Xeon)."]}}